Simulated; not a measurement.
{"material": "amorphous Al₆₀Si₃₂B₈ oxynitride with 50% N", "nominal_atomic_percent": {"Al": 25.77, "B": 3.44, "N": 28.52, "O": 28.52, "Si": 13.75}, "how_its_cells_were_made": "The learned potential PET-MAD-S 1.6 cooled 6 melts of about 99 atoms (starting temperature 3900 to 4300 K) at 110 to 120 K/ps, with its pressure corrected to DFT's, to 45% of their starting temperature, and then to 300 K in a few ps. VASP, in r²SCAN+rVV10 without spin, then relaxed each glass's atoms and volume at 0 K. Springs kept the hot anions from pairing. So fast a quench leaves more disorder than a real glass has, and the composition may really crystallise or unmix.", "caution": "Some of these results are doubtful; see the notes after them.", "cell": "Number 5 of 6. One cell's values scatter about the glass's.", "atoms_in_the_cell": {"Al": 26, "B": 4, "N": 28, "O": 29, "Si": 13}, "structure": {"method": "A learned potential's quench, last relaxed in r²SCAN+rVV10 by our DFT code.", "cubic_cell_side_angstrom": 10.413, "positions_angstrom": {"Al": [[5.44, 6.65, 1.09], [1.12, 4.13, 1.04], [5.05, 2.19, 3.64], [0.09, 8.49, 6.84], [3.57, 5.98, 6.27], [9.74, 9.82, 9.87], [8.83, 5.81, 1.62], [4.1, 4.04, 1.68], [8.39, 7.13, 8.84], [6.72, 8.77, 10.35], [5.09, 7.99, 5.66], [7.17, 7.58, 3.08], [2.84, 6.45, 3.23], [8.18, 4.29, 7.31], [3.23, 2.28, 6.15], [3.16, 4.36, 9.09], [3.62, 0.76, 2.08], [7.72, 1.7, 9.09], [4.12, 8.22, 8.77], [5.24, 0.51, 9.95], [9.1, 10.31, 3.78], [9.99, 4.16, 3.16], [6.94, 0.12, 2.29], [9.39, 2.23, 1.41], [7.81, 7.28, 6.11], [0.05, 2.05, 9.21]], "B": [[2.43, 9.74, 7.2], [2.2, 7.92, 5.19], [2.46, 1.75, 8.15], [3.01, 7.52, 0.85]], "N": [[5.8, 3.65, 1.04], [7.43, 5.98, 7.47], [5.57, 9.46, 8.93], [3.52, 2.53, 2.66], [0.95, 9.62, 0.41], [1.22, 7.08, 4.36], [9.84, 4.67, 7.97], [6.09, 3.65, 3.71], [7.72, 3.62, 9.17], [1.68, 1.33, 9.25], [9.38, 7.92, 5.51], [4.68, 7.06, 7.4], [0.69, 2.82, 2.47], [10.4, 9.2, 3.12], [7.5, 0.64, 7.62], [2.66, 9.28, 8.54], [3.54, 7.36, 4.87], [10.28, 3.45, 10.37], [2.19, 7.66, 1.9], [8.5, 3.87, 2.11], [3.0, 2.98, 7.83], [6.92, 5.96, 2.04], [9.14, 1.12, 10.2], [5.06, 4.76, 8.98], [2.23, 4.72, 3.82], [1.76, 5.58, 6.53], [1.83, 8.88, 6.19], [4.01, 7.38, 10.41]], "O": [[2.69, 0.74, 7.03], [2.03, 2.28, 4.93], [2.41, 10.19, 2.7], [10.28, 7.21, 8.1], [3.65, 0.33, 0.33], [7.19, 3.46, 6.19], [4.78, 4.8, 5.91], [9.96, 9.88, 7.88], [9.28, 0.47, 5.42], [6.17, 8.27, 1.59], [8.95, 6.98, 3.04], [7.55, 8.42, 7.46], [6.63, 0.12, 0.56], [4.86, 2.28, 5.42], [4.19, 5.76, 2.17], [8.91, 5.92, 10.21], [9.67, 2.04, 7.61], [1.83, 5.54, 9.09], [8.48, 8.58, 9.99], [6.54, 7.3, 4.83], [0.19, 5.39, 1.9], [10.07, 4.77, 4.78], [2.82, 4.01, 0.44], [5.31, 0.66, 2.81], [7.59, 9.35, 3.41], [8.47, 1.09, 2.57], [6.49, 6.98, 9.64], [5.82, 2.03, 9.34], [5.53, 9.58, 6.2]], "Si": [[2.18, 10.26, 9.86], [0.75, 5.73, 7.9], [1.31, 9.19, 2.06], [5.87, 6.11, 8.27], [9.24, 4.44, 9.54], [6.85, 4.25, 2.31], [2.06, 3.01, 3.5], [6.51, 9.71, 7.5], [6.07, 3.64, 9.78], [10.09, 7.77, 3.99], [9.09, 0.66, 6.99], [5.84, 3.72, 5.39], [1.14, 5.42, 4.96]]}}, "density": {"method": "The volume that VASP's r²SCAN+rVV10 gave after the learned potential's quench.", "known_error": "It was 4% from the measured density (root mean square) in 45 oxide glasses and dense films.", "g_per_cm3": 2.89}, "thermal_conductivity": {"method": "Calculated by the harmonic theory of Allen and Feldman, in r²SCAN+rVV10 without spin, by our plane-wave PAW DFT code. That relaxed the cell's atoms again at its volume, to 0.003 eV/Å, and found its force constants by perturbation theory, at 500 eV and Γ. They were interpolated to 4×4×4 wavevectors, with the long-ranged forces of the Born charges. A mode's diffusivity sums its couplings to the others by the heat flux, and we gave that sum's delta function a Gaussian's standard deviation of 1.7 meV, which is four spacings of the lower half of the modes. The modes have Bose–Einstein statistics, and the structure is frozen at every temperature. Anharmonicity, the long free paths of sound waves, any electrons' heat and a film's interfaces are left out.", "known_error": "It usually reads low, and it failed its check on films. For about 55 bulk oxide glasses at room temperature, it gave a median 0.8 of the measured value, and 0.65 to 1.1 for eight in ten. About a quarter of those were measured as diffusivities, which we multiplied by our own heat capacities. For 19 oxide and nitride films the median was 0.8 too, but that range was 0.5 to 1.6, and it predicted the changes between one laboratory's films no better than assuming none. In–Zn and In–Ga–Zn oxides read 0.45 to 0.75, and no oxide of Hf or Zr could be checked. Other temperatures are nearly unchecked, and the cold values can be much lower still, as Si₃N₄'s was at 100 K.", "cautions": ["Some of these results are doubtful; see the notes after them."], "at_300_k_w_per_m_k": 1.22, "along_x_y_and_z_at_300_k_w_per_m_k": [1.29, 1.07, 1.3], "by_temperature_w_per_m_k": {"100 K": 0.459, "150 K": 0.733, "200 K": 0.945, "250 K": 1.1, "300 K": 1.22, "400 K": 1.38, "500 K": 1.47, "600 K": 1.53}, "notes_on_the_results": {"cautions": ["In this cell, halving or doubling the Gaussian changes the value at 100 K by 11%."]}}, "dielectric_response": {"method": "Perturbation theory in r²SCAN+rVV10 by our DFT code, on a shifted 2×2×2 mesh, with the ions' part from the harmonic modes at Γ. One soft mode can dominate that part in a cell.", "known_error": "These weren't themselves checked against measurements. In 356 oxide cells both constants were a median 2% above those of a method in VASP, whose static constant erred by about 25% against measured oxides. That one was 1.6 to 1.8 times too high for five of nine films with much La or Zr, and only 0.4 to 0.6 of the four highest measured constants, those of Nb₂O₅, SrTa₂O₆, LaLuO₃ and a bismuth borate.", "electronic_dielectric_constant": 3.26, "static_dielectric_constant": 7.68, "mean_born_charges_e": {"Al": 2.73, "B": 1.95, "N": -2.25, "O": -1.93, "Si": 3.1}}, "notes_on_the_results": {"caution": ["In this cell, as last relaxed in r²SCAN+rVV10 by our DFT code, boron has only two neighbours within 2 Å at 1 of 4 sites. The learned potential's fast quench often leaves such atoms, which a real glass needn't have. In r²SCAN+rVV10, cells with them typically have a harmonic mode at 1,800 to 2,100 cm⁻¹, which cells without them lack."]}, "run_times": ["r²SCAN+rVV10 relaxation, perturbation theory with a field and Allen–Feldman sums in our DFT code (100 atoms): 364 s on 16 vCPUs (AMD EPYC)."]}